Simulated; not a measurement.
{"formula": "BaGa2Te4", "space_group": "Cccm", "property": "lattice thermal conductivity", "of": {"temperature_K": 600}, "method": {"name": "the phonons' Boltzmann equation with three-phonon, four-phonon and isotope scattering, and wave-like tunnelling between branches, on forces from r²SCAN+rVV10", "program": "The DFT code, phono3py 4.13 and FourPhonon 1.3, with our own scripts for the force constants", "known_error": "In our test of r²SCAN near 300 K on 44 crystals that are bonded in three dimensions, it lay typically 13% above single crystals' measured values and 50% above polycrystals', and one in ten was off by a factor of 2."}, "notes": ["The crystal is taken as perfectly ordered, and any mixing of its elements on one kind of site, as in a solid solution, would usually lower the conductivity, and greatly if their masses differ widely.", "The conductivity is a mean over directions, for the perfect lattice as it is at 0 K, whether or not that survives to this temperature.", "The force constants were fitted to the forces in 100 randomly displaced supercells, with Born charges found by perturbation theory with r²SCAN.", "The strongest bonds set the cubic forces' share, which says little of a loosely held atom.", "The carriers' medians are weighted by the heat that each mode carries, and that of the free path needn't be the product of the other two. These medians follow whichever modes still carry the heat, so more scattering can raise them.", "The carriers' speed along a direction is only its part that way, and the figures that name no direction are of the mean.", "Branches are counted from the lowest at each wavevector.", "The phonons' mesh has 550 wavevectors, and a listed mode's share of the heat is that of all its equivalent wavevectors together. The modes nearest Γ also stand for the longer waves that the mesh misses, so their shares, and those of the lowest frequencies, depend on the mesh.", "Tunnelling between branches is in the conductivity, and is left out of the shares of the heat and of the medians.", "An element's sites are numbered in the order in which the structure lists them.", "Wavevectors q are in the reciprocal axes of the conventional cell.", "The values leave out spin–orbit coupling.", "The remaining notes are on the crystal's structure and ground state.", "Without spin–orbit coupling, a narrow gap in r²SCAN+rVV10 of a compound of Sb, Te, Hg or Tl can be too wide as well as too narrow.", "With spin–orbit coupling a gap in r²SCAN+rVV10 is usually too narrow, so it needn't be nearer the real one than the gap without."], "values": {"conductivity_W_per_m_K": 0.9, "conductivity_by_axis_W_per_m_K": {"a": 1.3, "b": 0.76, "c": 0.63}, "isotopically_pure_conductivity_W_per_m_K": 0.9, "conductivity_in_100_nm_grains_W_per_m_K": 0.73, "conductivity_by_axis_within_one_100_nm_grain_W_per_m_K": {"a": 1.0, "b": 0.64, "c": 0.5}, "frequency_below_which_heat_is_carried_in_100_nm_grains_cm-1": {"50%": 34, "90%": 91}, "percent_of_heat_by_the_lowest_three_branches_in_100_nm_grains": 52, "lattice_thermal_diffusivity_mm2_per_s": 0.76, "isochoric_heat_capacity_MJ_per_m3_K": 1.18, "heat_carriers": {"median_free_path_nm": 14, "median_speed_km_per_s": 1.5, "median_lifetime_ps": 8.6, "percent_of_heat_capacity_that_carries_half_the_heat": 1.4}, "heat_carriers_along_the_best_direction": {"median_speed_km_per_s": 1.2, "median_lifetime_ps": 7.7, "percent_of_heat_capacity_that_carries_half_the_heat": 1.2}, "heat_carriers_along_the_worst_direction": {"median_speed_km_per_s": 1.1, "median_lifetime_ps": 12, "percent_of_heat_capacity_that_carries_half_the_heat": 0.43}, "frequency_below_which_heat_is_carried_cm-1": {"50%": 29, "90%": 83}, "percent_of_heat_by_frequency_cm-1": {"0 to 20": 29, "20 to 40": 37, "40 to 60": 15, "60 to 80": 7, "80 to 100": 5, "100 to 120": 1, "120 to 140": 1, "over 140": 4}, "percent_of_heat_by_branch": {"1": 19, "2": 22, "3": 19, "4": 5, "5": 5, "6": 2, "7 to 42": 27}, "modes_that_carry_the_most_heat": [{"branch": 3, "at": "q = (1/11, 0, 0)", "equivalent_wavevectors": 2, "frequency_cm-1": 15, "speed_km_per_s": 3.3, "lifetime_ps": 66, "percent_of_heat": 4.2}, {"branch": 3, "at": "q = (1/11, 0, 1/5)", "equivalent_wavevectors": 4, "frequency_cm-1": 20, "speed_km_per_s": 2.7, "lifetime_ps": 23, "percent_of_heat": 2.1}, {"branch": 2, "at": "q = (1/11, 0, 1/5)", "equivalent_wavevectors": 4, "frequency_cm-1": 13, "speed_km_per_s": 1.8, "lifetime_ps": 50, "percent_of_heat": 1.9}, {"branch": 3, "at": "q = (1/11, 1/5, 1/5)", "equivalent_wavevectors": 8, "frequency_cm-1": 25, "speed_km_per_s": 2.7, "lifetime_ps": 11, "percent_of_heat": 1.8}, {"branch": 2, "at": "q = (1/11, 1/5, 0)", "equivalent_wavevectors": 4, "frequency_cm-1": 13, "speed_km_per_s": 1.7, "lifetime_ps": 48, "percent_of_heat": 1.8}, {"branch": 2, "at": "q = (1/11, 1/5, 1/5)", "equivalent_wavevectors": 8, "frequency_cm-1": 16, "speed_km_per_s": 1.7, "lifetime_ps": 27, "percent_of_heat": 1.7}, {"branch": 1, "at": "q = (1/11, 0, 0)", "equivalent_wavevectors": 2, "frequency_cm-1": 7, "speed_km_per_s": 1.5, "lifetime_ps": 120, "percent_of_heat": 1.7}, {"branch": 3, "at": "q = (0, 0, 1/5)", "equivalent_wavevectors": 2, "frequency_cm-1": 15, "speed_km_per_s": 2.7, "lifetime_ps": 27, "percent_of_heat": 1.5}], "heat_capacity_weighted_anharmonic_linewidth_percent_of_frequency": 3.3, "cubic_forces_at_classical_thermal_displacements_percent_of_harmonic": 29, "four_phonon_percent_of_heat_carrying_phonons_scattering": 14, "tunnelling_percent_of_conductivity": 11}, "structure": {"cell": {"a": 6.743, "b": 12.023, "c": 12.06}, "sites": [["Ba", "4a", 0, 0, 0.25], ["Ga", "8l", 0.0007, 0.2551, 0], ["Te", "8k", 0.25, 0.25, 0.1686], ["Te", "8l", 0.2433, 0.9186, 0]], "relaxed_in": "r²SCAN+rVV10", "starting_structure": "a calculated one from the Alexandria database"}, "ground_state": {"method": "r²SCAN+rVV10", "program": "dft", "energy_above_hull_meV_per_atom": 0, "magnetic_order": "none"}, "notes_on_the_results": {"notes": ["The conductivity would be 17% higher without four-phonon scattering, and unchanged in the relaxation-time approximation.", "Our own correction for the longest sound waves, which phono3py's mesh samples poorly, gives 10% of the conductivity.", "The grains' walls are taken to scatter every phonon. The conductivity in grains includes 0.10 W/(m K) of tunnelling, which was calculated again with the walls' scattering added to the modes' widths. The values by axis within one grain include tunnelling.", "Tunnelling isn't calculated again for the mean values without four-phonon scattering and with one isotope of each element, but is held at 0.10 W/(m K).", "By the fitted force constants, the lowest optical mode at Γ is 29 cm⁻¹, with 55% of its kinetic energy on Ba and 45% on Te (24% on Te1 and 21% on Te2); and the lowest mode of the waves that double the cell, at q = (0, 0, 1/2), is 20 cm⁻¹, with 65% of its kinetic energy on Te (34% on Te1 and 31% on Te2), 19% on Ba and 16% on Ga. Under 40 cm⁻¹ the fit can be off by tens of cm⁻¹, and can hide a weak instability. A mode can be low because its atoms are heavy, so these shares needn't show which atom is held most loosely.", "A separate calculation of its harmonic spectrum, by frozen waves, found no imaginary mode at its own wavevectors."]}, "run_times": {"this_property": ["Drawing of randomly displaced supercells: 1 s on 4 vCPUs (AMD EPYC).", "r²SCAN+rVV10 single point, 104 runs: from 12 s (42 atoms, 6 k-points) to 52 s (70 atoms, 2×2×2 k-mesh) on 16 vCPUs (AMD EPYC), summing to 37 min.", "r²SCAN DFPT permittivity and Born charges with their ground state (14 atoms, 48 k-points, 196-point k-mesh for the density and further k-points of its own for the field's response): 2.2 min on 16 vCPUs (AMD EPYC).", "phono3py and FourPhonon, phonon Boltzmann transport with three-phonon scattering and randomly sampled four-phonon processes, after a fit of force constants to given forces (14 atoms, 550 three-phonon q-points): 6.0 min on 16 vCPUs (AMD EPYC).", "Together these used 12 vCPU-hours."]}}